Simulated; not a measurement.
{"formula": "SrRu2O6", "space_group": "P-31m", "property": "barrier to an ion's migration", "of": {"ion": "Sr", "charge": 2, "mechanism": "interstitial", "path": "the easiest"}, "method": {"name": "r²SCAN in a supercell, on paths from nudged elastic bands in the learned potential PET-OMat", "program": "The DFT code, with UPET 0.3.1 and ASE 3.30 for the paths", "known_error": "For insulators' own interstitials we have compared only four barriers with measurements, and plain r²SCAN was 0.2 to 0.4 eV too low for F in three fluorites, and 0.06 for Ag in AgBr; none of those tests was on a magnet."}, "notes": ["The barrier is the least energy, above the lowest form of one isolated interstitial, at which the hops that were found join into an endless path. The energy to make the interstitial, its binding to other defects, and zero-point motion are left out.", "The supercell has 54 atoms and repeats every 9.0 Å, with the crystal's lattice held. The interstitial is made by adding Sr²⁺, against a uniform background charge, so no polaron goes with it.", "The ions may move in turn, so at the saddle the one that moves farthest needn't be in the bottleneck.", "The limiting hop is that of DFT's path, and needn't be the one that sets the potential's own barrier.", "Fixed settings of the search for hops, unless a run says otherwise: BFGS relaxes the defect's forms to 0.015 eV/Å or for 150 steps, whichever comes first. A band starts with 5 to 9 images between its ends, and has springs of 1 eV/Å² and the improved tangent. FIRE moves it to 0.3 eV/Å or for 25 steps, and then, with its top image climbing and looser limits for the others, to 0.04 eV/Å or for 80 steps. A band that passes a resting place is split there. A top image that hasn't settled is then moved on its own, by BFGS. A hop is given up if its ends relax to other places, if over 0.12 eV/Å is left on its top image, or if an atom jumps over 2.2 Å between images. In a larger cell BFGS relaxes each form and saddle to 0.01 eV/Å or for 110 steps, with a saddle kept from moving along its band. Any band still running 120 minutes into the search is stopped, and so is any relaxation at 180 minutes.", "Fixed settings of DFT's correction of a hop: it takes up to 10 quasi-Newton steps, which start from the potential's force constants and move no atom over 0.2 Å. They end once the next is predicted to change the energy by under 0.02 eV, or 0.06 after the last that is allowed, and that change is added. A saddle whose first forces reach 0.15 eV/Å (rms) is also tested by a step off it, if any step is left.", "The remaining notes are on the crystal's structure and ground state.", "r²SCAN can choose the wrong magnetic order, or give one to a crystal that really has none."], "caution": "Some of these results are doubtful; see the notes after them.", "values": {"barrier_eV": 0.9, "path_crosses_the_crystal": "in the ab plane", "hops_calculated_in_DFT": [{"between": "two like interstitial sites", "atoms_move_by_Å": [3.17, 3.15], "saddle_above_the_lowest_form_eV": 0.9}, {"between": "two like interstitial sites", "length_Å": 2.75, "direction": "along ⟨2 −1 0⟩", "saddle_above_the_lowest_form_eV": 0.93}, {"between": "two like interstitial sites", "atoms_move_by_Å": [3.17, 3.15], "saddle_above_the_lowest_form_eV": 1.07}, {"between": "two like interstitial sites", "atoms_move_by_Å": [2.73, 2.73], "saddle_above_the_lowest_form_eV": 1.08}], "neighbours_of_the_ion_that_moves_farthest": {"at_the_limiting_saddle": "2 O at 2.27 Å, 4 more O at 2.67 to 2.71 Å and 4 Ru at 3.24 Å", "nearest_other_atom_there": "Sr at 3.22 Å", "nearest_O_there_had_they_not_moved": "1.70 Å"}, "by_the_learned_potential_alone": {"barrier_without_size_correction_eV": 0.59, "energies_along_the_limiting_hop_without_size_correction_eV": [0.13, 0.45, 0.74, 0.14, 0.0, 0.26, 0.6, 0.25, 0.0, 0.26, 0.69, 0.37, 0.13], "limiting_hop_bows_by_Å": 2.1}}, "structure": {"cell": {"a": 5.216, "c": 5.255}, "sites": [["Sr", "1a", 0, 0, 0], ["Ru", "2d", "1/3", "2/3", 0.5], ["O", "6k", 0.379, 0, 0.2999]], "relaxed_in": "r²SCAN", "starting_structure": "a calculated one from the Materials Project"}, "ground_state": {"method": "r²SCAN", "program": "dft", "energy_above_hull_meV_per_atom": 0, "magnetic_order": "antiferromagnetic"}, "notes_on_the_results": {"notes": ["The potential's own values and the hops' lengths come from structures that the learned potential PET-OMat relaxed and DFT didn't. The potential was trained on PBE, and has no notion of charge.", "As the potential relaxes it in this supercell, without DFT, the interstitial is at (0.30, 0.60, 0.00), with 6 O at 2.34 to 2.46 Å and 2 Ru at 2.95 Å.", "As the potential relaxes it, the path of the 0.90 eV hop bows 2.1 Å, so there may be other ways between its ends, which weren't followed. As the potential relaxes it, the interstitial has equivalent places 0.5 Å apart, which the search counts as one. No saddle was sought for the step between them, so if the path needs that step, the barrier may be higher.", "The barrier isn't corrected for the strain between the defect and its periodic copies, which is often worth 0.1 eV. The potential's correction, from a cell of 324 atoms (15.7 Å), wasn't applied, since the potential is too far from r²SCAN here.", "In the potential, and before any correction for the cell's size, the limiting hop has a resting place on the way, 0.74 eV below the saddle.", "The supercell's net moment is 0.0 μB with the interstitial at rest, and 0.0 at the saddle. Each was started from one pattern of spins, and other states of the spins or orbitals, which weren't searched, could shift the barrier.", "On the potential's interstitial and saddle, r²SCAN found forces of 0.48 eV/Å (rms). Relaxing them in r²SCAN moved atoms by up to 0.33 Å. That took 5 steps for the interstitial and 6 steps for the saddle.", "Joining hops into one network in all three directions takes 3.14 eV, by a calculation that rests partly on structures which only the potential relaxed. As the potential relaxes it, the path of the 3.14 eV hop bows 3.0 Å, so there may be other ways between its ends, which weren't followed.", "To the potential this lattice is squeezed, with a mean pressure of 3.5 GPa, which can shift its own values. PET-OMat takes no spins as input, and learned mostly from parallel ones.", "In the supercell the potential has 0.59 eV for the saddle that limits its own easiest path, and on the same structures, with no atom moved, a second potential, MACE-MPA-0, has 0.56 eV.", "The search follows a limited number of forms and hops, and can miss a lower path. Of 8 candidate hops, all were followed to a saddle.", "The remaining notes are on the crystal's structure and ground state.", "Without a U, the gap in r²SCAN of a compound with moments on an open d shell can be several times too narrow.", "The ground state leaves out spin–orbit coupling, which is strong on Ru, and can change or remove the moments, and with them the order and any gap."]}, "run_times": {"this_property": ["The learned potential PET-OMat, relaxations and nudged elastic bands for an interstitial's hops (55 atoms, at least 8 paths, minima and saddles relaxed again with 325 atoms): 33 min on 16 vCPUs (AMD EPYC).", "The learned potential PET-OMat, finite-difference Hessian to precondition DFT's steps, 5 runs (55 atoms): 33 to 44 s each on 4 vCPUs (AMD EPYC), summing to 3.2 min.", "r²SCAN single point, 35 runs (55 atoms, 1 k-point, spin-polarised, charged cell): 16 to 32 s each on 4 vCPUs (AMD EPYC), summing to 13 min.", "Together these used 9.8 vCPU-hours."]}}